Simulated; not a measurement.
{"formula": "La8CoRh2", "space_group": "C2/m", "property": "magnetic ground state among collinear orders", "method": {"name": "r²SCAN", "program": "dft", "known_error": "On metals of V to Ni other than oxides and halides in our tests, it told rightly whether a magnet has a net moment or is an antiferromagnet in 82 of 96, made strong magnets' net moments 14% too large on average, and gave moments to 13 of 22 that have no magnetic order. Its competing phases and elements may have used any of our builds. Put on one zero, their energies agreed within 0.13 meV per atom in nine of ten, but about one magnetic run in fifty ended in another state."}, "notes": ["The moments are spins alone, and a site's is that within a sphere whose radius is about 0.4 of its atom's shortest bond.", "A label such as La1 counts that element's sites, in the structure's order.", "Moments that are too large can reverse the polarisation's sign, as they do in iron.", "r²SCAN puts the magnetic metals Cr, Fe and Co too low in energy beside many of their compounds, so one that has been made can seem unstable, most of all where that element is among its competing phases.", "In our tests r²SCAN made most magnetic metals' net moments too large, a few by over half. A weak moment can be several times too large, and even a large one may not be real."], "caution": "Some of these results are doubtful; see the notes after them.", "structure": {"cell": {"a": 19.444, "b": 3.927, "c": 9.099, "beta": 93.54}, "sites": [["La", "4i", 0.0987, 0, 0.5453], ["La", "4i", 0.154, 0, 0.969], ["La", "4i", 0.2763, 0, 0.6644], ["La", "4i", 0.4901, 0, 0.8068], ["Co", "2a", 0, 0, 0], ["Rh", "4i", 0.3327, 0, 0.2675]], "relaxed_in": "r²SCAN", "starting_structure": "a calculated one from the Alexandria database"}, "values": {"magnetic_order": "ferromagnetic", "kind_of_order_is_decided_in_this_method": false, "net_moment_μB_per_formula_unit": 0.61, "magnetisation_T": 0.02, "site_moments_μB": {"La1": 0.05, "La2": -0.06, "La3": 0.11, "Co": 0.11}, "spin_polarisation_at_fermi_level_percent": -16, "list_of_orders": [{"order": "weak moments", "energy_meV_per_magnetic_atom": 0}, {"order": "parallel spins", "energy_meV_per_magnetic_atom": 0.4}, {"order": "no moments", "energy_meV_per_magnetic_atom": 6.6}]}, "ground_state": {"method": "r²SCAN", "program": "dft", "energy_above_hull_meV_per_atom": 50}, "notes_on_the_results": {"notes": ["By their coarse meshes of k-points, the list's energies can be several meV off.", "The polarisation is averaged over about 0.1 eV, and is negative since it favours the minority spin.", "The magnetic order is undecided, since the lowest states are too close to rank with confidence. One of them has a net moment of 0.3 μB per formula unit, and the values are for another. DFT often gives a metal weak moments that the real one lacks, so this one's may not be real.", "This is the lowest state found from 11 collinear starts. The list's distances and energies, per magnetic atom, are from rougher runs with fewer k-points, on the structure relaxed from parallel spins. With the two compared states relaxed and with the full k-points, the best other state, which has no moments, lies 4.8 meV per magnetic atom higher. The atoms that count as magnetic here are half of the La and all of the Co."]}}